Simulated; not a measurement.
{"formula": "Ba2In4Ga3Sn", "space_group": "P-4m2", "property": "electric field gradients and quadrupole couplings", "method": {"name": "r²SCAN", "program": "dft", "known_error": "In our tests on 74 crystals, 83 quadrupole couplings of various elements lay typically 10% from the measured ones, and within 25% four times in five, though small ones can be far off."}, "notes": ["The gradients are for atoms at rest. Vzz is the tensor's principal value of largest size. A coupling is the size of eQVzz/h, for the isotope's tabulated quadrupole moment Q (Stone, IAEA, INDC(NDS)-0833, 2021). A site's number counts its element's sites in the structure's order.", "Spin–orbit coupling is left out, which can move the gradients at and beside In and Sn. In our tests it moved some heavy elements' by next to nothing, and Bi's in Bi₂Se₃ by over half.", "The remaining notes are on the crystal's structure and ground state.", "r²SCAN puts grey tin, the reference for Sn, about 0.1 eV per atom too far below white tin, the metal (against the real difference in Mehl et al., arXiv:2010.07168). So a metal's formation energy can be about 0.1 eV too high for each Sn atom, as our fit to measured intermetallics also finds, with a wide scatter. That changes its energy above the hull only where elemental Sn is a competing phase."], "values": {"sites": {"Ba": {"Vzz_1e21_V_per_m2": 2.4, "asymmetry": 0.39, "isotope": "137Ba", "quadrupole_coupling_size_MHz": 13.7, "highest_NQR_line_MHz": 7.0}, "In1": {"Vzz_1e21_V_per_m2": -8.64, "asymmetry": 0.0, "isotope": "115In", "quadrupole_coupling_size_MHz": 161, "highest_NQR_line_MHz": 26.9}, "In2": {"Vzz_1e21_V_per_m2": -9.13, "asymmetry": 0.0, "isotope": "115In", "quadrupole_coupling_size_MHz": 170, "highest_NQR_line_MHz": 28.4}, "In3": {"Vzz_1e21_V_per_m2": -4.86, "asymmetry": 0.69, "isotope": "115In", "quadrupole_coupling_size_MHz": 90.7, "highest_NQR_line_MHz": 14.5}, "Ga1": {"Vzz_1e21_V_per_m2": -6.66, "asymmetry": 0.0, "Vzz_axis": "along c", "isotope": "69Ga", "quadrupole_coupling_size_MHz": 27.5, "highest_NQR_line_MHz": 13.8}, "Ga2": {"Vzz_1e21_V_per_m2": -0.64, "asymmetry": 0.11, "Vzz_axis": "along c (towards a neighbouring In)", "isotope": "69Ga", "quadrupole_coupling_size_MHz": 2.67, "highest_NQR_line_MHz": 1.34}, "Sn": {"Vzz_1e21_V_per_m2": -13.2, "asymmetry": 0.0}}}, "structure": {"cell": {"a": 4.919, "c": 11.386}, "sites": [["Ba", "2g", 0, 0.5, 0.247], ["In", "1a", 0, 0, 0], ["In", "1b", 0.5, 0.5, 0], ["In", "2g", 0, 0.5, 0.6369], ["Ga", "1c", 0.5, 0.5, 0.5], ["Ga", "2g", 0, 0.5, 0.8738], ["Sn", "1d", 0, 0, 0.5]], "relaxed_in": "r²SCAN", "starting_structure": "a calculated one from the Alexandria database"}, "ground_state": {"method": "r²SCAN", "program": "dft", "energy_above_hull_meV_per_atom": 29, "magnetic_order": "none"}, "notes_on_the_results": {"notes": ["By Löwdin's projections, Ga1's p orbital along the axis of Vzz holds 0.77 electrons, and the two across it 0.60 each on average; Ga2's p orbital along the axis of Vzz holds 0.75 electrons, and the two across it 0.76 each on average. These counts move charge from anions to cations, so they compare only between sites with like neighbours, and to about 0.03 electron. In our tests an imbalance of under 0.2 electron followed the gradient poorly.", "At Ba, In1, In2, In3 and Sn, a coarser mesh of k-points may change the gradient by up to a quarter, or by 0.04 × 10²¹ V/m² where it is small."]}, "run_times": {"this_property": ["r²SCAN single point with electric field gradients (10 atoms, 1,440 k-points): 25 s on 16 vCPUs (AMD EPYC).", "r²SCAN single point with electric field gradients (10 atoms, 648 k-points): 48 s on 4 vCPUs (AMD EPYC).", "r²SCAN single point (10 atoms, 294 k-points): 34 s on 4 vCPUs (AMD EPYC).", "Together these used 12 vCPU-minutes."]}}